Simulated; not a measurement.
{"formula": "Na4NpSb3Te8", "space_group": "R-3m", "property": "Mössbauer parameters", "of": {"nucleus": "121Sb"}, "method": {"name": "r²SCAN+rVV10", "program": "dft", "known_error": "In our tests its isomer shifts missed 16 measured ones by 0.5 mm/s on average, and its quadrupole couplings missed 83 measured ones of various elements, three of them Sb's, by 10% in the median."}, "notes": ["The parameters are for atoms at rest. Velocities are for the γ ray of 37.13 keV. The coupling is eQVzz, for the ground level's tabulated quadrupole moment Q of −543 mb (Stone, IAEA, INDC(NDS)-0833, 2021).", "The hyperfine field rests on the calculated magnetic order, leaves out its orbital and dipolar parts, and isn't given as a value. At Sb in Pd₂MnSb it was 15% too large (Phys. Rev. C 13, OSTI 7362589).", "The isomer shift is against InSb, from the density at the nucleus by a straight line that is fitted to the measured shifts of 16 sites. In our tests that line put InSb itself at +0.47 mm/s, and not at zero. How well it ranks similar crystals hasn't been tested.", "Spin–orbit coupling is left out, which can move the gradients at and beside Np, Sb and Te. In our tests it moved some heavy elements' by next to nothing, and Bi's in Bi₂Se₃ by over half.", "The gradients are those of the magnetic state, whose order, uneven filling of the orbitals or slight distortion can give a site a gradient or an asymmetry that the structure's symmetry forbids.", "Where the asymmetry is near 1, the signs and Vzz's axis say little.", "A range runs over a site's atoms, which the magnetic state makes differ.", "The remaining notes are on the crystal's structure and ground state.", "A partly filled 5f shell has several states in r²SCAN, and a calculation can end in one that is up to 0.1 eV per atom above the lowest, with another gap and another ranking of the magnetic orders.", "The ground state's moments on neptunium are the spins alone, without the orbital moments that spin–orbit coupling brings. The real moments on neptunium, and their order, may be quite different, or they may vanish.", "The ground state's band edges weren't searched for again with spin–orbit coupling, so its gap with that may be too wide. The ground state's two gaps alone don't show whether spin–orbit coupling has inverted the bands.", "With moments on an open 5f shell, the gap in r²SCAN+rVV10 was typically one to two thirds of HSE06's in our tests, both without spin–orbit coupling, which may narrow them.", "With spin–orbit coupling a gap in r²SCAN+rVV10 is usually too narrow, unless the bands are inverted, so it needn't be nearer the real one than the gap without.", "r²SCAN+rVV10 can choose the wrong magnetic order, or give one to a crystal that really has none."], "values": {"sites": {"Sb": {"isomer_shift_mm_per_s": -7.22, "quadrupole_coupling_mm_per_s": -1.02, "Vzz_1e21_V_per_m2": 2.34, "asymmetry": {"from": 0.85, "to": 0.88}, "Vzz_axis": "at right angles to c", "contact_hyperfine_field_T": null}}}, "structure": {"cell": {"a": 8.828, "c": 22.417}, "sites": [["Na", "3a", 0, 0, 0], ["Na", "9e", 0.5, 0, 0], ["Np", "3b", 0, 0, 0.5], ["Sb", "9d", 0.5, 0, 0.5], ["Te", "6c", 0, 0, 0.2446], ["Te", "18h", 0.1639, 0.8361, 0.0874]], "relaxed_in": "r²SCAN+rVV10", "starting_structure": "a calculated one from the Alexandria database"}, "ground_state": {"method": "r²SCAN+rVV10", "program": "dft", "energy_above_hull_meV_per_atom": 7, "magnetic_order": "antiferromagnetic"}, "notes_on_the_results": {"notes": ["At Sb the calculation gives a contact hyperfine field of size 0.0 to 4.4 T.", "By Löwdin's projections, Sb's valence shell holds 1.96 s and 2.59 p electrons, of which the p orbital along the axis of Vzz holds 0.85 electrons, and the two across it 0.87 each on average. These counts move charge from anions to cations, so they compare only between sites with like neighbours, and to about 0.03 electron. In our tests an imbalance of under 0.2 electron followed the gradient poorly. In a few test crystals an s electron was worth about −19 mm/s of shift, and a p electron +1."]}, "run_times": {"this_property": ["r²SCAN+rVV10 single point with electric field gradients (32 atoms, 54 k-points, spin-polarised): 2.5 min on 16 vCPUs (AMD EPYC).", "r²SCAN+rVV10 single point (32 atoms, 54 k-points, spin-polarised): 5.8 min on 16 vCPUs (Intel Xeon).", "Together these used 2.2 vCPU-hours."]}}